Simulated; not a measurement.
{"material": "amorphous HfAl₂O₅", "defect": "C in place of O", "method": "These results are calculated by density functional theory, in the hybrid HSE06 unless a key names another functional. The film is modelled by 6 periodic cells, with no surface, which were chosen from 8 for a low energy and a wide gap. First the learned potential PET-MAD-S 1.6 quenched them from the melt at about 70 K/ps, with springs to keep hot anions from pairing. r²SCAN then aged each by keeping whichever of over 100 local disturbances lowered it, and r²SCAN+rVV10 relaxed it to zero stress. Plain r²SCAN then relaxed its atoms once more. Each site is a random O atom of a cell. The film only relaxes about the defect, and isn't melted or annealed with it, so an impurity that was there during growth may be bonded otherwise. Our plane-wave PAW DFT code relaxed each charge at fixed volume and spin, first in r²SCAN (500 eV) from distorted starts and from the neighbouring charges' structures, and then in HSE06 (450 eV) from the best of those, at the k-point (¼, ¼, ¼), with Γ too for the band edges. Spin–orbit coupling and zero-point motion are left out. Charged cells have Kumagai and Oba's correction, and vertical levels that of Gake et al., both in our own code, with the film's dielectric constants from perturbation theory in r²SCAN, at Γ in one to three of its cells.", "known_error": "In our tests, mostly on vacancies, H and main-group guests in oxides and nitrides, a site's thermodynamic level in HSE06 moved by 0.05 eV in VASP at the same structures (root mean square), by 0.2 in a cell four times as large, and by 0.2 with 60% more starts, which moved a mean of six sites by 0.1. Most hardly moved, and a few by 1 eV or more. Those starts moved HSE06's vertical levels by 0.4 eV, and formation energies in both HSE06 and r²SCAN by 0.2, apart from two sites in Si₃N₄. Where we compared them, HSE06's gaps of such cells lay from about 1.5 eV under measured ones (SiO₂ and AlN) to about 1 over (Nb₂O₅), so whether a level near an edge is in a real film's gap isn't settled.", "check_against_measurements": "In HSE06, eleven vertical levels in amorphous oxides were 0.9 eV from measured absorption, photoemission and detrapping energies (root mean square), which misses our bar of 0.6, though an absorption also has the attraction that these leave out. The error in a change was 1.2 eV, against 2.1 for predicting none. HSE06's thermodynamic levels in two silicate glasses failed against redox potentials in melts: under 80% of pairs were in order, and changes were worse than predicting none. A melt compensates each charge and these cells don't, and the errors follow the defect's charge, by about 1 eV for each unit.", "definitions": "A level is the Fermi level at which two relaxed charges are equal in energy, whatever barrier lies between them. A vertical level keeps the atoms of its first charge, and has no attraction between electron and hole. Each method's edges are its own highest filled and lowest empty levels of the same cell with nothing added. They can be tail states, and they and the film's own traps can lie on the miscoordinated atoms that a fast quench leaves. U is the level at which a charge gains an electron less that at which it loses one. It is given only at sites where every carrier is on or beside the defect, so its mean needn't be the difference of the mean levels. A carrier counts as spread if under about half of it lies in a sphere of 15 atoms' volume. So small a cell can't hold a shallow, hydrogen-like state. A state with no unpaired electron is spin-restricted. Each method has its own state of each charge, which is the lowest that it found, except that one with a spread carrier has to be 0.7 eV lower to count, and one with a carrier trapped elsewhere 0.5 eV. Charges that weren't tried can be lower, as the film itself can trap further carriers. A bond is any contact within 0.45 Å of the covalent radii's sum that no third atom bridges at over 80°. Formation energies have the Fermi level at the method's own valence edge, and exchange atoms with graphite and O₂ molecules. They leave out what the glass itself gained, where undoing the defect shows a gain. An atom's spin or share is that in its Voronoi cell.", "charges_tried": ["+2", "+1", "0", "−1", "−2"], "site": "4 of 6", "place_angstrom": [1.91, 2.19, 1.54], "bonds_of_the_O_that_was_there_in_r2scan": "Al at 1.85, Hf at 2.00, Hf at 2.13 Å", "the_host_cells_atoms_by_number_of_bonds_in_r2scan": {"Al": {"4": 11, "5": 14, "6": 3}, "Hf": {"5": 1, "6": 5, "7": 7, "8": 1}, "O": {"3": 56, "4": 14}}, "structure_before_relaxing_made_from_the_r2scan_host": {"lattice_angstrom": [[10.934, -0.14, -0.253], [-0.141, 10.723, 0.307], [-0.256, 0.307, 10.741]], "positions_angstrom": {"Al1": [0.9, 2.64, 5.91], "Al2": [6.84, 1.38, 4.79], "Al3": [3.0, 7.56, 7.32], "Al4": [10.13, 5.94, 3.9], "Al5": [8.46, 6.09, 8.1], "Al6": [3.9, 10.09, 0.85], "Al7": [1.89, 6.0, 2.63], "Al8": [7.35, 5.9, 5.12], "Al9": [3.39, 3.3, 1.44], "Al10": [8.33, 7.01, 1.86], "Al11": [2.04, 9.38, 3.43], "Al12": [5.08, 3.22, 9.23], "Al13": [4.95, 5.26, 10.71], "Al14": [5.94, 6.22, 2.27], "Al15": [8.97, 0.22, 1.01], "Al16": [9.82, 8.04, 5.86], "Al17": [10.55, 1.04, 7.69], "Al18": [1.89, 9.73, 9.58], "Al19": [10.2, 8.96, 8.16], "Al20": [4.28, 7.53, 0.59], "Al21": [4.8, 0.83, 2.6], "Al22": [3.01, 4.69, 5.43], "Al23": [5.06, 3.91, 3.64], "Al24": [5.84, 6.25, 7.98], "Al25": [6.7, 0.94, -0.03], "Al26": [0.56, 5.75, 6.93], "Al27": [4.24, 2.04, 6.36], "Al28": [8.37, 3.32, 3.87], "Hf29": [4.0, 7.22, 4.4], "Hf30": [5.2, 9.39, 6.72], "Hf31": [0.33, 3.38, 2.32], "Hf32": [2.12, 2.41, 9.11], "Hf33": [7.44, 0.82, 7.65], "Hf34": [1.56, 6.05, 10.22], "Hf35": [10.25, 0.5, 3.95], "Hf36": [8.27, 3.82, 0.59], "Hf37": [10.69, 8.16, 0.79], "Hf38": [6.69, 8.68, 10.14], "Hf39": [0.94, 0.61, 0.81], "Hf40": [10.09, 3.58, 8.93], "Hf41": [7.44, 9.19, 4.22], "Hf42": [1.86, 10.45, 6.56], "O43": [3.47, 10.21, 2.67], "O44": [1.66, 6.58, 8.1], "O45": [9.22, 10.41, 8.23], "O46": [0.13, 1.85, 9.86], "O47": [1.21, 11.11, 8.51], "O48": [4.93, 4.64, 1.82], "O49": [6.63, 3.05, 3.89], "O50": [6.11, 0.31, 3.58], "O51": [8.25, 7.4, 5.01], "O52": [1.39, 4.44, 6.02], "O53": [7.1, 5.65, 6.84], "O54": [1.16, 10.37, 4.58], "O55": [6.97, 10.4, 6.09], "O56": [7.01, 7.81, 2.64], "O57": [2.44, 1.8, 5.98], "O58": [3.19, 5.27, 3.77], "O59": [5.22, 0.73, 0.87], "O60": [6.11, 3.84, 10.69], "O61": [9.22, 3.45, 2.39], "O62": [10.06, 10.07, 0.39], "O63": [6.19, 1.78, 9.06], "O64": [8.75, 7.68, 0.3], "O65": [9.27, 7.61, 7.56], "O66": [0.29, 8.8, 9.83], "O67": [1.02, 6.71, 1.07], "O68": [3.43, 6.35, 10.47], "O69": [-0.01, 1.0, 6.14], "O70": [8.74, 4.92, 4.53], "O71": [2.76, 9.15, 8.17], "O72": [6.19, 1.91, 6.39], "O73": [0.29, 9.06, 6.97], "O74": [4.41, 7.23, 2.35], "O75": [7.53, 10.19, 0.2], "O76": [0.53, 2.8, 7.7], "O77": [6.3, 9.81, 8.47], "O78": [2.5, 0.6, 10.35], "O79": [4.18, 0.24, 6.24], "O80": [8.42, 4.79, 9.39], "O81": [3.49, 6.19, 6.14], "O82": [5.21, 9.02, 0.2], "O83": [3.61, 3.36, 10.44], "O84": [7.11, 7.07, 8.9], "O85": [5.04, 4.98, 8.83], "O86": [10.49, 1.15, 1.88], "O87": [10.36, 3.62, 0.23], "O88": [-0.1, 6.77, 5.61], "O89": [3.15, 8.67, 5.77], "O90": [0.32, 2.59, 4.22], "O91": [8.98, 2.14, 7.96], "O92": [8.61, 1.71, 4.59], "O93": [10.08, 5.15, 7.61], "O94": [7.62, 5.42, 1.79], "O95": [0.99, 9.52, 2.05], "O96": [8.11, 1.76, 0.65], "O97": [5.64, 8.34, 5.02], "O98": [4.2, 2.47, 2.83], "O99": [4.32, 3.54, 5.32], "O100": [2.15, 4.62, 1.44], "O101": [9.31, 9.54, 5.07], "O102": [4.77, 7.62, 7.74], "O103": [9.88, 7.18, 2.62], "O104": [5.92, 6.62, 0.36], "O105": [5.86, 5.68, 4.08], "O106": [2.15, 7.62, 3.52], "O107": [1.23, 4.25, 9.55], "O108": [3.85, 2.57, 8.04], "O109": [8.52, 10.3, 2.91], "O110": [0.46, 5.19, 3.32], "O111": [2.63, 8.92, 11.02], "C112": [1.91, 2.19, 1.54]}}, "gap_in_hse06_ev": 5.54, "gap_in_r2scan_ev": 4.41, "levels": [{"charges": "+2/+1", "above_valence_edge_in_hse06_ev": 2.69, "below_conduction_edge_in_hse06_ev": 2.84, "above_valence_edge_in_r2scan_ev": 1.79}, {"charges": "+1/0", "above_valence_edge_in_hse06_ev": 3.17, "below_conduction_edge_in_hse06_ev": 2.37, "above_valence_edge_in_r2scan_ev": 2.34}, {"charges": "0/−1", "above_valence_edge_in_hse06_ev": 4.19, "below_conduction_edge_in_hse06_ev": 1.35, "above_valence_edge_in_r2scan_ev": 3.27}, {"charges": "−1/−2", "above_valence_edge_in_hse06_ev": 3.64, "below_conduction_edge_in_hse06_ev": 1.89, "above_valence_edge_in_r2scan_ev": 2.86}, {"charges": "0/−2", "above_valence_edge_in_hse06_ev": 3.92, "below_conduction_edge_in_hse06_ev": 1.62, "above_valence_edge_in_r2scan_ev": 3.06}], "vertical_levels": [{"from_charge": "+2", "to_charge": "+1", "above_valence_edge_in_hse06_ev": 4.56, "below_conduction_edge_in_hse06_ev": 0.98}, {"from_charge": "+1", "to_charge": "+2", "above_valence_edge_in_hse06_ev": 1.09, "below_conduction_edge_in_hse06_ev": 4.44}, {"from_charge": "+1", "to_charge": "0", "above_valence_edge_in_hse06_ev": 4.3, "below_conduction_edge_in_hse06_ev": 1.23}, {"from_charge": "0", "to_charge": "+1", "above_valence_edge_in_hse06_ev": 2.0, "below_conduction_edge_in_hse06_ev": 3.53}, {"from_charge": "−1", "to_charge": "0", "above_valence_edge_in_hse06_ev": 1.22, "below_conduction_edge_in_hse06_ev": 4.32}, {"from_charge": "−1", "to_charge": "−2", "above_valence_edge_in_hse06_ev": 4.71, "below_conduction_edge_in_hse06_ev": 0.82}, {"from_charge": "−2", "to_charge": "−1", "above_valence_edge_in_hse06_ev": 2.58, "below_conduction_edge_in_hse06_ev": 2.95}], "u_by_charge_in_hse06_ev": {"+1": 0.47, "0": 1.02, "−1": -0.54}, "states_in_hse06": [{"charge": "+2", "unpaired_electrons": 0, "carriers": "on or beside the defect", "lowest_of_the_charges_tried_at_fermi_levels": "below 2.69 eV", "formation_energy_in_r2scan_ev": 3.66, "correction_included_in_hse06_ev": 0.46, "bonds_of_the_added_C": "O at 1.27, Al at 2.12, Hf at 2.42 Å", "new_bonds_between_anions": ["O100–C112 at 1.27 Å"], "other_minima": [{"uncorrected_energy_over_this_in_hse06_ev": 0.07, "unpaired_electrons": 2}, {"uncorrected_energy_over_this_in_hse06_ev": 0.18, "unpaired_electrons": 0}], "unpaired_electrons_tried_in_either_method": [0, 2], "starts": {"HSE06": 3, "r²SCAN": 23}, "largest_force_ev_per_angstrom": 0.025, "relaxed_positions_of_atoms_that_moved_over_0.15_angstrom": {"Al3": [3.1, 7.39, 7.08], "Al6": [4.19, 10.39, 1.12], "Al7": [1.82, 6.08, 2.78], "Al9": [4.36, 2.7, 1.3], "Al12": [5.25, 3.31, 9.02], "Al13": [4.81, 5.21, 10.62], "Al18": [2.39, 10.05, 9.43], "Al20": [4.17, 7.46, 0.49], "Al21": [4.61, 0.62, 3.55], "Al24": [5.87, 6.42, 7.99], "Al25": [6.81, 1.17, -0.04], "Hf30": [5.05, 9.57, 6.76], "Hf31": [0.17, 3.3, 2.41], "Hf32": [2.21, 2.97, 9.12], "Hf34": [1.49, 6.65, 9.98], "O43": [3.56, 10.2, 2.82], "O44": [1.68, 6.74, 7.85], "O46": [0.62, 2.17, 10.1], "O47": [0.84, 10.6, 8.75], "O48": [5.06, 4.4, 1.85], "O49": [6.63, 3.02, 4.06], "O50": [6.32, 0.27, 3.52], "O57": [2.43, 1.72, 6.14], "O59": [5.28, 1.14, 0.85], "O62": [10.22, 10.13, 0.36], "O63": [6.31, 1.87, 9.02], "O64": [8.65, 7.87, 0.4], "O66": [-0.07, 8.12, 9.86], "O67": [1.17, 6.63, 1.2], "O68": [3.27, 6.15, 10.68], "O71": [3.31, 10.18, 7.94], "O78": [2.72, 0.45, 10.5], "O79": [4.33, 0.43, 5.29], "O81": [3.66, 6.14, 6.01], "O82": [5.03, 9.06, 0.38], "O83": [3.81, 3.54, 10.32], "O84": [7.13, 7.22, 8.91], "O91": [9.12, 2.06, 8.19], "O95": [1.23, 9.4, 1.86], "O96": [8.27, 1.83, 0.63], "O98": [4.31, 2.27, 3.04], "O100": [2.07, 3.85, 1.71], "O107": [1.23, 4.66, 9.44], "O111": [2.59, 8.44, 10.12], "C112": [2.26, 2.61, 1.52]}}, {"charge": "+1", "unpaired_electrons": 1, "carriers": "on or beside the defect", "lowest_of_the_charges_tried_at_fermi_levels": "above 2.69 eV and below 3.17 eV", "formation_energy_in_r2scan_ev": 5.45, "correction_included_in_hse06_ev": 0.1, "bonds_of_the_added_C": "O at 1.34, Al at 2.15, Hf at 2.18, Hf at 2.64 Å", "new_bonds_between_anions": ["O100–C112 at 1.34 Å"], "atoms_with_most_spin": [{"atom": "C112", "spin": 0.51}, {"atom": "O100", "spin": 0.21, "from_the_added_atom_angstrom": 1.3, "bonds": "C at 1.34, Hf at 2.13, Al at 2.23 Å"}], "unpaired_electrons_tried_in_either_method": [1, 3], "starts": {"HSE06": 1, "r²SCAN": 21}, "largest_force_ev_per_angstrom": 0.018, "relaxed_positions_of_atoms_that_moved_over_0.15_angstrom": {"Al3": [3.11, 7.37, 7.09], "Al6": [4.14, 10.43, 1.08], "Al7": [1.84, 6.09, 2.75], "Al9": [4.21, 2.76, 1.33], "Al12": [5.21, 3.3, 9.03], "Al13": [4.83, 5.2, 10.61], "Al18": [2.42, 10.0, 9.38], "Al20": [4.15, 7.46, 0.48], "Al21": [4.6, 0.63, 3.53], "Al24": [5.88, 6.41, 7.98], "Al25": [6.76, 1.18, -0.02], "Hf30": [5.05, 9.58, 6.76], "Hf31": [0.26, 3.24, 2.36], "Hf32": [2.17, 2.81, 9.34], "Hf34": [1.49, 6.58, 9.97], "Hf42": [1.72, 10.39, 6.49], "O43": [3.55, 10.2, 2.8], "O44": [1.7, 6.68, 7.84], "O46": [0.29, 1.86, 9.81], "O47": [0.88, 10.49, 8.66], "O48": [5.07, 4.41, 1.85], "O49": [6.64, 3.04, 4.04], "O50": [6.31, 0.29, 3.51], "O57": [2.44, 1.69, 6.08], "O59": [5.21, 1.19, 0.85], "O60": [6.21, 3.89, 10.58], "O64": [8.62, 7.83, 0.38], "O66": [-0.08, 8.09, 9.83], "O67": [1.19, 6.61, 1.18], "O68": [3.27, 6.13, 10.68], "O71": [3.34, 10.18, 7.91], "O73": [0.33, 8.95, 6.84], "O74": [4.32, 7.15, 2.26], "O75": [7.41, 10.29, 0.26], "O78": [2.7, 0.47, 10.39], "O79": [4.35, 0.42, 5.27], "O80": [8.53, 4.95, 9.42], "O81": [3.67, 6.13, 6.0], "O82": [4.97, 9.08, 0.36], "O83": [3.84, 3.57, 10.34], "O84": [7.12, 7.22, 8.91], "O95": [1.23, 9.41, 1.79], "O98": [4.27, 2.29, 3.04], "O100": [2.23, 3.69, 1.7], "O107": [1.21, 4.56, 9.56], "O111": [2.59, 8.4, 10.08], "C112": [2.09, 2.45, 1.21]}}, {"charge": "0", "unpaired_electrons": 0, "carriers": "on or beside the defect", "lowest_of_the_charges_tried_at_fermi_levels": "above 3.17 eV and below 3.92 eV", "formation_energy_in_r2scan_ev": 7.79, "bonds_of_the_added_C": "O at 1.44, Al at 2.03, Hf at 2.06, Hf at 2.27, Hf at 2.51 Å", "new_bonds_between_anions": ["O100–C112 at 1.44 Å"], "unpaired_electrons_tried_in_either_method": [0, 2], "starts": {"HSE06": 1, "r²SCAN": 25}, "largest_force_ev_per_angstrom": 0.044, "relaxed_positions_of_atoms_that_moved_over_0.15_angstrom": {"Al3": [3.11, 7.36, 7.09], "Al6": [4.11, 10.43, 1.09], "Al9": [4.04, 2.76, 1.4], "Al12": [5.18, 3.28, 9.06], "Al13": [4.82, 5.17, 10.65], "Al18": [2.42, 9.98, 9.37], "Al19": [10.35, 8.98, 8.14], "Al20": [4.15, 7.45, 0.48], "Al21": [4.61, 0.63, 3.53], "Al25": [6.73, 1.18, 0.02], "Hf30": [5.05, 9.57, 6.76], "Hf31": [0.33, 3.21, 2.32], "Hf32": [2.12, 2.82, 9.39], "Hf34": [1.48, 6.57, 9.97], "Hf38": [6.58, 8.74, 10.23], "Hf42": [1.72, 10.39, 6.48], "O43": [3.58, 10.15, 2.83], "O44": [1.69, 6.67, 7.83], "O47": [0.87, 10.48, 8.64], "O48": [5.07, 4.43, 1.87], "O49": [6.66, 3.05, 4.06], "O50": [6.32, 0.29, 3.52], "O57": [2.44, 1.68, 6.08], "O59": [5.19, 1.18, 0.88], "O60": [6.21, 3.88, 10.59], "O64": [8.62, 7.82, 0.39], "O66": [-0.08, 8.09, 9.83], "O67": [1.2, 6.62, 1.17], "O68": [3.27, 6.13, 10.69], "O71": [3.34, 10.16, 7.9], "O73": [0.33, 8.94, 6.83], "O74": [4.32, 7.14, 2.27], "O75": [7.4, 10.29, 0.27], "O78": [2.69, 0.44, 10.36], "O79": [4.35, 0.41, 5.28], "O80": [8.52, 4.95, 9.41], "O81": [3.67, 6.13, 6.0], "O82": [4.96, 9.07, 0.38], "O83": [3.82, 3.56, 10.38], "O95": [1.24, 9.4, 1.77], "O98": [4.29, 2.29, 3.09], "O100": [2.29, 3.67, 1.7], "O107": [1.17, 4.57, 9.55], "O111": [2.6, 8.38, 10.05], "C112": [2.08, 2.36, 1.14]}}, {"charge": "−1", "unpaired_electrons": 1, "carriers": "on or beside the defect", "formation_energy_in_r2scan_ev": 11.05, "correction_included_in_hse06_ev": 0.11, "bonds_of_the_added_C": "Al at 1.94, Hf at 2.08, Hf at 2.27, Hf at 2.44 Å", "atoms_with_most_spin": [{"atom": "C112", "spin": 0.72}], "unpaired_electrons_tried_in_either_method": [1], "starts": {"HSE06": 1, "r²SCAN": 19}, "largest_force_ev_per_angstrom": 0.023, "relaxed_positions_of_atoms_that_moved_over_0.15_angstrom": {"Al9": [3.53, 3.47, 1.46], "Al19": [10.36, 9.07, 8.09], "Hf32": [2.13, 2.62, 9.45], "Hf34": [1.57, 6.23, 10.24], "O47": [0.87, 10.71, 8.51], "O66": [0.29, 8.59, 9.83], "O73": [0.35, 8.97, 6.82], "O78": [2.49, 0.5, 10.22], "O83": [3.76, 3.67, 10.42], "O100": [2.26, 4.78, 1.37], "O107": [1.15, 4.42, 9.6], "C112": [1.99, 2.32, 1.12]}}, {"charge": "−2", "unpaired_electrons": 0, "lowest_of_the_charges_tried_at_fermi_levels": "above 3.92 eV", "formation_energy_in_r2scan_ev": 13.91, "correction_included_in_hse06_ev": 0.52, "bonds_of_the_added_C": "Al at 1.93, Hf at 2.02, Hf at 2.18, Hf at 2.38 Å", "unpaired_electrons_tried_in_either_method": [0], "starts": {"HSE06": 1, "r²SCAN": 10}, "largest_force_ev_per_angstrom": 0.023, "relaxed_positions_of_atoms_that_moved_over_0.15_angstrom": {"Al9": [3.47, 3.5, 1.47], "Al19": [10.37, 9.08, 8.08], "Hf31": [0.34, 3.22, 2.29], "Hf32": [2.11, 2.69, 9.56], "Hf34": [1.61, 6.3, 10.25], "O47": [0.84, 10.68, 8.51], "O66": [0.3, 8.57, 9.82], "O68": [3.56, 6.48, 10.23], "O73": [0.35, 8.96, 6.81], "O78": [2.49, 0.45, 10.2], "O80": [8.5, 4.91, 9.43], "O83": [3.77, 3.7, 10.45], "O85": [5.17, 4.99, 8.73], "O100": [2.46, 4.99, 1.29], "O107": [1.13, 4.5, 9.59], "O108": [3.81, 2.57, 8.19], "C112": [1.98, 2.32, 1.17]}}]}